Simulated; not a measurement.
{"formula": "BaAl2Te4", "space_group": "P4/nbm", "property": "point defect", "of": {"defect": "interstitial Al"}, "method": {"name": "DD-RSH-CAM supercell at one k-point, with the atoms held where r²SCAN+rVV10 left them after a search in PBEsol, and corrected for its size", "program": "VASP 6.6.1, with our DFT code for the band gap and the permittivities, and pydefect 0.10.1 for the correction", "known_error": "This sort of defect wasn't checked systematically, but donors' levels deeper than 0.1 eV were 0.4 eV from measured ones on average, and anion vacancies' 0.2 eV."}, "notes": ["Charges from +3 to −1 were calculated, in a supercell of 56 atoms whose images lie 13.4 Å apart. There, at one mean-value k-point, away from Γ, VASP relaxed eight defect structures with PBEsol, and then, with r²SCAN+rVV10, the best at each charge that the defect held. A relaxation stops, often at its first step in the second functional, once it is predicted to gain under 4 meV more in the first or 8 meV in the second, and that gain is counted. One that runs out of steps may have up to 50 meV left. The size correction (after Kumagai and Oba) uses a static permittivity of 8.7 to 10.6 by axis.", "Each charge's spin was chosen at a k-point that splits degenerate levels, and in PBEsol unless another came close there, so a higher one may be the true one. Only its likeliest places were calculated, so a lower one may have been missed. Only the nearest neighbours are listed, so longer bonds may be left out.", "The remaining notes are on the crystal's structure and ground state.", "The gap in r²SCAN+rVV10 is typically 20 to 30% too narrow, by our tests.", "With spin–orbit coupling a gap in r²SCAN+rVV10 is usually too narrow, so it needn't be nearer the real one than the gap without."], "structure": {"origin_choice": 2, "cell": {"a": 8.551, "c": 6.709}, "sites": [["Ba", "2a", 0.25, 0.25, 0], ["Al", "2c", 0.75, 0.25, 0], ["Al", "2d", 0.75, 0.25, 0.5], ["Te", "8m", 0.0821, 0.9179, 0.2513]], "relaxed_in": "r²SCAN+rVV10", "starting_structure": "a measured one from the Crystallography Open Database"}, "values": {"host_band_gap_eV": 2.6, "stable_charges": [2, 1, 0], "further_charges_may_be_stable": true, "transition_levels": [{"charges": "+2/+1", "above_valence_band_eV": 0.31, "below_conduction_band_eV": 2.29}, {"charges": "+1/0", "above_valence_band_eV": 2.41, "below_conduction_band_eV": 0.2}]}, "ground_state": {"method": "r²SCAN+rVV10", "program": "our DFT code", "energy_above_hull_meV_per_atom": 0, "magnetic_order": "none"}, "notes_on_the_results": {"notes": ["VASP then ran DD-RSH-CAM on five of the defect's structures and on the perfect cell, with the atoms held. Those are the states that were stable in r²SCAN or might become so, and the hybrid hasn't tested any other charge. The valence-band top is the perfect cell's highest level, moved by r²SCAN's step from its k-point to the true top, and the gap of 2.6 eV is DD-RSH-CAM's by our DFT code. These values leave out spin–orbit coupling, which narrows the ground state's gap by 0.24 eV. DD-RSH-CAM's share of exact exchange falls from 100% at short range to 16% at long range, which is the inverse of the crystal's electronic permittivity, and is half way between at 0.4 Å.", "As the Fermi level rises through the gap, the defect's charge goes from +2 to +1, then 0. (+2/+1) lies 0.31 eV above the valence-band top and 2.29 eV below the conduction-band bottom. (+1/0) lies 2.41 eV above the valence-band top and 0.20 eV below the conduction-band bottom. No negative state was found to be stable in the gap (but no starting structure put a second electron into the first one's distortion).", "Counting from the valence-band top, the study from r²SCAN+rVV10's energies, in HSE06's gap of 2.3 eV, has (+2/+1) at 0.22 eV; (+1/0) at 2.07 eV. That puts (+2/+1) 2.03 eV and (+1/0) 0.19 eV below HSE06's conduction-band bottom. That study's energy at a charge of 0 isn't plain r²SCAN's, whose self-interaction tends to spread a carrier. The trapped electron's energy is taken from its orbital, as calculated in the same structure without that carrier. Not all of that study's levels are settled.", "At a charge of +2, with one unpaired electron and 34% of the atoms' spin on one Al, it has 4 Te at 2.74 to 3.16 Å and 1 Al at 3.33 Å. At a charge of +1, it has 4 Te at 3.06 to 3.40 Å, 2 Ba at 3.62 Å and 1 Al at 3.72 Å. At a charge of 0, with one unpaired electron and 79% of the atoms' spin on one Al and two Ba, it has 2 Ba at 3.41 Å and 8 Te at 3.55 to 3.63 Å."]}, "run_times": {"this_property": ["Our DFT code, r²SCAN DFPT permittivity and Born charges with their ground state (14 atoms, 36 k-points, further k-points of its own for the field's response): 49 s on 16 vCPUs (AMD EPYC).", "Our DFT code, RPA@r²SCAN dielectric matrix at one q-point with its ground state (14 atoms, 2 k-points, 2,046 empty bands, 150 eV screening cutoff): 68 s on 16 vCPUs (AMD EPYC).", "Our DFT code, DD-RSH-CAM single point (14 atoms, 36 k-points): 2.6 min on 16 vCPUs (AMD EPYC).", "Our DFT code, DD-RSH-CAM's screened stand-in single point with band energies (14 atoms, 36 k-points, bands at 1 k-point): 2.7 min on 16 vCPUs (Intel Xeon).", "Our DFT code, r²SCAN single point, 2 runs (14 atoms): 11 s (24 k-points) and 13 s (72 k-points) on 4 vCPUs (AMD EPYC).", "Our DFT code, r²SCAN single point with band energies (14 atoms, 24 k-points, bands at 34 k-points): 9 s on 16 vCPUs (AMD EPYC).", "Our DFT code, r²SCAN single point with band energies, 2 runs (14 atoms): 11 s (54 k-points, bands at 4 k-points) and 12 s (24 k-points, bands at 11 k-points) on 4 vCPUs (AMD EPYC).", "Our DFT code, HSE06 single point with band energies (14 atoms, 36 k-points, bands at 1 k-point): 1.8 min on 16 vCPUs (Intel Xeon).", "Our DFT code, r²SCAN DFPT Γ-point phonons, permittivity and Born charges with their ground state (14 atoms, 36 k-points, further k-points of its own for the field's response): 14 min on 4 vCPUs (AMD EPYC 7R32).", "pydefect, finite-size charge corrections, 17 runs: 2 to 4 s each on 4 vCPUs, summing to 39 s.", "Its runs, timed or not, include those on the perfect crystal, and the semilocal search for the defect's structures."]}}